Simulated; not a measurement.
{"formula": "Rb3SeI", "space_group": "Pnma", "property": "orbital make-up of the electronic states", "method": {"name": "r²SCAN+rVV10, with Löwdin's projections of the states", "program": "our DFT code", "known_error": "In our tests on 61 crystals, our DFT code and VASP agreed within 0.05 eV on a centre and 1 point on a share nine times in ten, but another choice of orbitals often changes a share by 10 to 60% of itself, and typically moves a centre by 0.1 eV, or by 0.3 for an early metal's d and 0.7 for a metal's p."}, "notes": ["Our DFT code projects the states on free atoms' orbitals, made orthogonal by Löwdin's method, and our own script averages over energy, so counts and shares are approximate.", "A shell's centre is the mean energy of the middle 80% of its filled states, over all its element's atoms, and its marks are the means around their 10% and 90% points. Its count includes its share of the bonds, so a formally empty shell has one too.", "Energies are from the valence-band top, and states are counted down to −17 eV. A shell may have gaps between its marks, so its centre is a mean and needn't be a level. Weight in a distant band can pull a mark far out, and the centre too.", "The shares of the highest filled and the lowest empty state are means over any states that are degenerate with them. Those within 0.3 eV can differ, since a flatter band nearby can outweigh that state.", "These states are calculated without spin–orbit coupling, which would split I 5p, Rb 4p and Se 4p.", "The remaining notes are on the crystal's structure and ground state.", "The gap in r²SCAN+rVV10 is typically 20 to 30% too narrow, by our tests."], "caution": "Some of these results are doubtful; see the notes after them.", "values": {"filled_shells": {"Rb 4p": {"electrons_per_atom": 6.0, "centre_eV": -11.1, "lower_mark_eV": -11.6, "upper_mark_eV": -10.7}, "Se 4p": {"electrons_per_atom": 5.4, "centre_eV": -0.26, "lower_mark_eV": -0.5, "upper_mark_eV": -0.1}, "I 5p": {"electrons_per_atom": 5.7, "centre_eV": -2.73, "lower_mark_eV": -3.0, "upper_mark_eV": -2.4}}, "shares_within_0.3_eV_of_the_valence_band_top_percent": {"Se 4p": 93, "I 5p": 1, "the rest": 7}, "shares_within_0.3_eV_of_the_conduction_band_bottom_percent": {"Se 4p": 3, "I 5p": 1, "the rest": 96}, "shares_of_the_highest_filled_state_percent": {"Se 4p": 96, "the rest": 4}, "shares_of_the_lowest_empty_state_percent": {"Se 4p": 1, "the rest": 99}}, "structure": {"cell": {"a": 8.876, "b": 5.222, "c": 19.028}, "sites": [["Rb", "4c", 0.015, 0.25, 0.092], ["Rb", "4c", 0.144, 0.25, 0.7084], ["Rb", "4c", 0.3697, 0.25, 0.9549], ["Se", "4c", 0.2658, 0.25, 0.5476], ["I", "4c", 0.1483, 0.25, 0.3006]], "relaxed_in": "r²SCAN+rVV10", "starting_structure": "a calculated one from the Alexandria database"}, "ground_state": {"method": "r²SCAN+rVV10", "program": "our DFT code", "energy_above_hull_meV_per_atom": 30, "magnetic_order": "none"}, "notes_on_the_results": {"notes": ["The highest energy at which Rb 4p holds most of the states is −10.73 eV, and the next band begins 0.60 eV above that.", "The rest of the states lies in shells that aren't named, such as most elements' outer s, or in no orbital, as between the atoms. At the conduction-band bottom it is so large that the named shells are a poor description. Most metals' empty p shells aren't projected on, so their neighbours' counts and shares take in part of that weight."]}, "run_times": {"this_property": ["Our DFT code, r²SCAN+rVV10 single point with density of states (20 atoms, 45 k-points, 231-point k-mesh for the density of states): 1.8 min on 16 vCPUs (Intel Xeon)."]}}